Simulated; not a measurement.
{"formula": "KBaCrCl6", "space_group": "P-31c", "property": "band gap", "method": {"name": "HSE06, without phonons or spin–orbit coupling", "program": "dft", "known_error": "In our tests on 44 magnetic insulators of 3d metals, HSE06 missed the measured gap, mostly an edge of absorption, by 0.7 eV on average, and was usually too wide."}, "notes": ["The least direct gap is taken within one spin.", "HSE06's band edges were sought on its k-mesh, at points where the ground state's bands lie at or near their edges, and where its own levels pointed to a narrower gap. So a place that symmetry doesn't fix is usually taken from those bands, and is only rough.", "Excitations within a partly filled d shell can absorb light far below this gap.", "Coordinates of k are in the reciprocal axes of the conventional cell.", "The remaining notes are on the crystal's structure and ground state.", "r²SCAN+U+rVV10 can choose the wrong magnetic order, or give one to a crystal that really has none."], "caution": "The crystal's structure or ground state is in some doubt; see the notes after the results.", "values": {"band_gap_eV": 4.07, "gap_type": "indirect", "valence_top_at": "Γ", "conduction_bottom_at": "near k = (0.67, −0.33, 0.33)", "least_direct_gap_eV": 4.17, "least_direct_gap_at": "Γ", "sizes_of_the_largest_moments_within_atomic_spheres_μB": {"Cr": 2.77}}, "structure": {"cell": {"a": 7.326, "c": 11.286}, "sites": [["K", "2b", 0, 0, 0], ["Ba", "2c", "1/3", "2/3", 0.25], ["Cr", "2d", "2/3", "1/3", 0.25], ["Cl", "12i", 0.0716, 0.4021, 0.6285]], "relaxed_in": "r²SCAN+U+rVV10 (U = 1 eV on Cr)", "starting_structure": "a calculated one from the Alexandria database"}, "ground_state": {"method": "r²SCAN+U+rVV10", "program": "dft", "energy_above_hull_meV_per_atom": 79, "band_gap_eV": 3.0, "magnetic_order": "ferromagnetic", "kind_of_order_is_decided_in_this_method": false}, "notes_on_the_results": {"notes": ["Both edges belong to the majority spin.", "The remaining notes are on the crystal's structure and ground state.", "The magnetic order is undecided, since the lowest states are too close to rank with confidence. The spins lie 7.1 Å or more apart and hardly couple, so they would be paramagnetic at all but the lowest temperatures."]}, "run_times": {"this_property": ["HSE06 single point with band energies (18 atoms, 12 k-points, bands at 3 k-points, spin-polarised): 1.7 min on 16 vCPUs (Intel Xeon)."]}}